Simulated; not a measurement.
{"formula": "Cr2Co3Ir3", "space_group": "Pm", "property": "magnetic ground state among collinear orders", "method": {"name": "r²SCAN", "program": "dft", "known_error": "On metals of V to Ni other than oxides and halides in our tests, it told rightly whether a magnet has a net moment or is an antiferromagnet in 82 of 96, made strong magnets' net moments 14% too large on average, and gave moments to 13 of 22 that have no magnetic order. Its competing phases and elements may have used any of our builds. Put on one zero, their energies agreed within 0.13 meV per atom in nine of ten, but about one magnetic run in fifty ended in another state."}, "notes": ["The moments are spins alone, and a site's is that within a sphere whose radius is about 0.4 of its atom's shortest bond.", "A label such as Cr1 counts that element's sites, in the structure's order.", "The values with spin–orbit coupling rest on a further run, with no atom moved and the spins started along c. All the others leave it out.", "Moments that are too large can reverse the polarisation's sign, as they do in iron.", "r²SCAN puts the magnetic metals Cr, Fe and Co too low in energy beside many of their compounds, so one that has been made can seem unstable, most of all where that element is among its competing phases.", "In our tests r²SCAN made most magnetic metals' net moments too large, a few by over half. A weak moment can be several times too large, and even a large one may not be real."], "caution": "Some of these results are doubtful; see the notes after them.", "structure": {"cell": {"a": 5.246, "b": 4.211, "c": 5.235, "beta": 118.4}, "sites": [["Cr", "1a", 0, 0, 0], ["Cr", "1b", 0.3253, 0.5, 0.6776], ["Co", "1a", 0.4977, 0, 0.5055], ["Co", "1a", 0.5076, 0, 1.0102], ["Co", "1b", 0.8184, 0.5, 0.1672], ["Ir", "1a", -0.0032, 0, 0.4917], ["Ir", "1b", 0.3285, 0.5, 0.1749], ["Ir", "1b", 0.8146, 0.5, 0.6714]], "relaxed_in": "r²SCAN", "starting_structure": "a calculated one from the Open Quantum Materials Database"}, "values": {"magnetic_order": "ferrimagnetic", "kind_of_order_is_decided_in_this_method": true, "net_moment_μB_per_formula_unit": 1.41, "magnetisation_T": 0.16, "site_moments_μB": {"Cr1": -2.61, "Cr2": -2.67, "Co1": 1.93, "Co2": 1.91, "Co3": 1.9, "Ir1": 0.56, "Ir2": 0.56, "Ir3": 0.51}, "spin_polarisation_at_fermi_level_percent": -40, "with_spin_orbit": {"sizes_of_spin_moments_μB": {"Cr": 2.61, "Co": 1.9, "Ir": 0.53}, "net_spin_moment_μB_per_formula_unit": 1.42}, "without_it_on_the_same_k_points": {"sizes_of_spin_moments_μB": {"Cr": 2.63, "Co": 1.91, "Ir": 0.54}, "net_spin_moment_μB_per_formula_unit": 1.45}, "list_of_orders": [{"order": "the ground state's order (spins opposed in none of the Co2–Co3 pairs at 2.55 Å, all of the Co2–Cr2 pairs at 2.61 Å, none of the Co1–Co2 pairs at 2.62 Å and all of the Co2–Cr1 pairs at 2.64 Å)", "energy_meV_per_magnetic_atom": 0}, {"order": "spins opposed in none of the Co2–Co3 pairs at 2.55 Å, all of the Co2–Cr2 pairs at 2.61 Å, half of the Co1–Co2 pairs at 2.62 Å and none of the Co2–Cr1 pairs at 2.64 Å", "energy_meV_per_magnetic_atom": 112}, {"order": "spins opposed in none of the Co2–Co3 pairs at 2.55 Å, all of the Co2–Cr2 pairs at 2.61 Å, none of the Co1–Co2 pairs at 2.62 Å and none of the Co2–Cr1 pairs at 2.64 Å", "energy_meV_per_magnetic_atom": 119}, {"order": "spins opposed in all of the Co2–Co3 pairs at 2.55 Å, none of the Co2–Cr2 pairs at 2.61 Å, all of the Co1–Co2 pairs at 2.62 Å and none of the Co2–Cr1 pairs at 2.64 Å", "energy_meV_per_magnetic_atom": 134}]}, "ground_state": {"method": "r²SCAN", "program": "dft", "energy_above_hull_meV_per_atom": 64}, "notes_on_the_results": {"notes": ["By their coarse meshes of k-points, the list's energies can be several meV off.", "The polarisation is averaged over about 0.1 eV, and is negative since it favours the minority spin.", "Spins are parallel out to 2.55 Å, and opposed in all of the Co2–Cr2 pairs at 2.61 Å and in all of the Co2–Cr1 pairs at 2.61 Å.", "This is the lowest state found from 40 collinear starts. The list's distances and energies, per Cr or Co atom, are from rougher runs with fewer k-points, on the structure relaxed from parallel spins. Some spins of a parallel start turned over by themselves, so there is no relaxed parallel state to compare with. The list leaves out further states, from +136 up."]}}